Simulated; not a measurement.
{"formula": "Cs3Y3HfS8", "space_group": "R-3m", "property": "electric field gradients and quadrupole couplings", "method": {"name": "r²SCAN+rVV10", "program": "dft", "known_error": "In our tests on 74 crystals, 83 quadrupole couplings of various elements lay typically 10% from the measured ones, and within 25% four times in five, though small ones can be far off."}, "notes": ["The gradients are for atoms at rest. Vzz is the tensor's principal value of largest size. A coupling is the size of eQVzz/h, for the isotope's tabulated quadrupole moment Q (Stone, IAEA, INDC(NDS)-0833, 2021). A site's number counts its element's sites in the structure's order.", "Spin–orbit coupling is left out, which can move the gradients at and beside Hf. In our tests it moved some heavy elements' by next to nothing, and Bi's in Bi₂Se₃ by over half.", "The remaining notes are on the crystal's structure and ground state.", "The gap in r²SCAN+rVV10 is typically 20 to 30% too narrow, by our tests."], "values": {"sites": {"Cs": {"Vzz_1e21_V_per_m2": -16.8, "asymmetry": 0.37, "isotope": "133Cs", "quadrupole_coupling_size_MHz": 1.39, "highest_NQR_line_MHz": 0.294}, "Y": {"Vzz_1e21_V_per_m2": 3.25, "asymmetry": 0.31}, "Hf": {"Vzz_1e21_V_per_m2": 2.97, "asymmetry": 0.0, "isotope": "177Hf", "quadrupole_coupling_size_MHz": 242, "highest_NQR_line_MHz": 51.9}, "S1": {"Vzz_1e21_V_per_m2": 0.73, "asymmetry": 0.0, "Vzz_axis": "along c", "isotope": "33S", "quadrupole_coupling_size_MHz": 1.22, "highest_NQR_line_MHz": 0.612}, "S2": {"Vzz_1e21_V_per_m2": 2.02, "asymmetry": 0.17, "Vzz_axis": "at 15° to its shortest bond (to Hf)", "isotope": "33S", "quadrupole_coupling_size_MHz": 3.39, "highest_NQR_line_MHz": 1.7}}}, "structure": {"cell": {"a": 7.907, "c": 24.449}, "sites": [["Cs", "9d", 0.5, 0, 0.5], ["Y", "9e", 0.5, 0, 0], ["Hf", "3a", 0, 0, 0], ["S", "6c", 0, 0, 0.2727], ["S", "18h", 0.1571, 0.8429, 0.0586]], "relaxed_in": "r²SCAN+rVV10", "starting_structure": "a calculated one from the Alexandria database"}, "ground_state": {"method": "r²SCAN+rVV10", "program": "dft", "energy_above_hull_meV_per_atom": 5, "magnetic_order": "none"}, "notes_on_the_results": {"notes": ["By Löwdin's projections, S1's p orbital along the axis of Vzz holds 1.58 electrons, and the two across it 1.61 each on average; S2's p orbital along the axis of Vzz holds 1.59 electrons, and the two across it 1.60 each on average. These counts move charge from anions to cations, so they compare only between sites with like neighbours, and to about 0.03 electron. In our tests an imbalance of under 0.2 electron followed the gradient poorly."]}, "run_times": {"this_property": ["r²SCAN+rVV10 single point with electric field gradients (15 atoms, 108 k-points): 42 s on 4 vCPUs (Intel Xeon).", "r²SCAN+rVV10 single point (15 atoms, 108 k-points): 50 s on 4 vCPUs (Intel Xeon).", "Together these used 6.1 vCPU-minutes."]}}